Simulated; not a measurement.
{"material": "C2/m CuAl(10-1) on P6₃/mmc Zr₃Al₃C₅(0001)", "family": "joints between two conductors", "design": {"substrate": "Zr3Al3C5", "film": "CuAl", "fit": 1}, "method": "One abrupt interface between two stoichiometric slabs in vacuum, at 0 K, with the film strained to the substrate. Indices are on the axes of each space group's standard setting. Each crystal was relaxed beforehand in r²SCAN+rVV10 in VASP. The learned potential PET-MAD ranked its faces and endings, and with D3 chose the arrangement, and but for magnetic metals and some other magnets set the film's thinning and inner displacements and each slab's far face, which DFT holds as they are. r²SCAN+rVV10 in our DFT code (PAW, 480 eV, dipole correction) relaxed up to 6 Å on each side of the interface, and the same atoms of each slab alone, for up to three pairs of endings. The values are those of the pair with the highest work of separation less the cost of its two cuts, which is the potential's less what the bare slabs gain in DFT.", "check_against_measurements": {"summary": "The works were compared with published values for 30 pairs. The 6 pairs of solid elements, whose values rest on estimated surface energies, were 0.27 J/m² off (root mean square), but the 24 of a metal on a carbide, nitride or boride, mostly measured as liquid drops and then raised by 28% (the median by which the solid metals' calculated surface energies exceed their liquids' measured surface tensions), were 1.3 J/m² too high on average, and their differences hardly beat predicting none (1.15 against 1.26 J/m²). The work functions of 41 faces, nearly all of elements, were 0.31 eV off, and 0.11 eV too low on average. Works between other compounds, and the distance, are unchecked. About a fifth of the library was added after this comparison: most of its magnets, ordered alloys and semimetals, every crystal of over 24 atoms, and those with Pr, Nd or a noble gas.", "properties": {"work of separation": {"bar": "missed, with an error in a change of 1.18 J/m², against a bar of 0.45 and 1.44 for predicting no change", "least_change_taken_as_resolved": "1.45 J/m²"}, "contact potential": {"bar": "missed, with an error in a change of 0.41 eV, against a bar of 0.30 and 0.82 for predicting no change", "least_change_taken_as_resolved": "0.45 eV"}}}, "warnings": ["Nothing tests how far the two crystals would react in time, or whether this interface could be grown. Other faces, endings or oxygen contents can give very different values."], "caution": "Some of these results are doubtful; see the notes after them.", "substrate": {"formula": "Zr3Al3C5", "space_group": "P6_3/mmc", "lattice_lengths_A": [3.344, 3.344, 27.586], "face": "(0001)", "cells_in_the_ending": 1, "outer_planes_before_relaxing": "Al, C at 0.7 Å, Zr at 2.3 Å", "on_the_relaxed_bare_face": "each element's outermost atom lies at a depth of 0.0 Å for Al, 0.5 Å for C and 2.2 Å for Zr", "bare_work_function_eV": 2.79}, "film": {"formula": "CuAl", "space_group": "C2/m", "lattice_lengths_A": [11.932, 4.062, 6.834], "face": "(10-1)", "cells_in_the_ending": 1, "outer_planes_before_relaxing": "Cu, Al at 0.3 Å, Cu₃Al at 1.1 Å, Al at 1.9 Å", "on_the_relaxed_bare_face": "each element's outermost atom lies at a depth of 0.0 Å for Cu and 0.5 Å for Al", "note": "The lattice lengths are the unstrained crystal's, and the bare levels the strained film's.", "bare_work_function_eV": 4.31}, "fit": "3 cells of CuAl(10-1) on 12 of Zr₃Al₃C₅(0001), with [101] along [1-210], in 116.2 Å² and 252 atoms; the film is strained by +2.4% and −4.9% in the plane and +1.2% along its normal", "values": {"work_of_separation_J_per_m2": 2.31, "shortest_distance_across_A": 2.2, "contact_potential_eV": 1.52}, "standard_errors": {}, "definitions": {"work_of_separation_J_per_m2": "The energy to part the interface into two relaxed slabs, with the film still strained.", "shortest_distance_across_A": "The shortest distance between an atom of the substrate and one of the film.", "contact_potential_eV": "The film's work function less the substrate's, on the bare faces that join."}, "search": ["the learned potential PET-MAD, with D3's dispersion, relaxed 48 placings of 6 pairs of endings, and has a work of separation of 2.43 J/m² for this one", "Zr₃Al₃C₅ ends, before relaxing and in one cell of its face, in Al, C at 0.7 Å, Zr at 2.3 Å", "CuAl ends, before relaxing and in one cell of its face, in Cu, Al at 0.3 Å, Cu₃Al at 1.1 Å, Al at 1.9 Å"], "other_endings": ["in the same DFT with CuAl ending in CuAl, Al at 0.5 Å, Cu₃Al at 1.3 Å, Al at 2.1 Å, which ranks 0.08 J/m² behind: contact potential +1.63 eV and work of separation 2.19 J/m², with a bare work function of 4.43 eV for CuAl and Al–C nearest across (its joined cell's furthest atom, of Al, moved 0.92 Å)", "in the same DFT with CuAl ending in Al, CuAl at 0.9 Å, Al at 1.3 Å, Cu₃Al at 2.1 Å, which ranks 0.10 J/m² behind: contact potential +1.59 eV and work of separation 2.16 J/m², with a bare work function of 4.39 eV for CuAl and Al–C nearest across (its joined cell's furthest atom, of Al, moved 1.28 Å; less sure, for a rearranged joined cell and a rearranged bare slab)"], "bonding": "shortest distance across 2.20 Å (Al–C, the film's atom first); contacts within 1.17 times their covalent radii and 0.7 Å of both atoms' shortest: Al–C 0.9 per nm² at 2.20 Å, Cu–C 1.7 per nm² at 2.23 Å, Cu–Al 16.3 per nm² at 2.24–2.86 Å, Al–Al 6.0 per nm² at 2.58–2.76 Å", "structure": {"cell_A": [[-5.016, -8.689, 0.0], [10.033, -5.792, 0.0], [0.0, 0.0, 40.32]], "symbols": "Al C Al C Zr C Zr C Zr C Al Al C Al C Zr C Zr C Zr C Al Al C Al C Zr C Zr C Zr C Al Al C Al C Zr C Zr C Zr C Al Al C Al C Zr C Zr C Zr C Al Al C Al C Zr C Zr C Zr C Al Al C Al C Zr C Zr C Zr C Al Al C Al C Zr C Zr C Zr C Al Al C Al C Zr C Zr C Zr C Al Al C Al C Zr C Zr C Zr C Al Al C Al C Zr C Zr C Zr C Al Al C Al C Zr C Zr C Zr C Al Al Al Cu Al Cu Cu Al Cu Al Cu Al Al Cu Al Cu Cu Al Cu Al Cu Al Al Cu Al Cu Cu Al Cu Al Cu Al Al Cu Al Cu Cu Al Cu Al Cu Al Al Cu Al Cu Cu Al Cu Al Cu Al Al Cu Al Cu Cu Al Cu Al Cu Al Al Cu Al Cu Cu Al Cu Al Cu Al Al Cu Al Cu Cu Al Cu Al Cu Al Al Cu Al Cu Cu Al Cu Al Cu Al Al Cu Al Cu Cu Al Cu Al Cu Al Al Cu Al Cu Cu Al Cu Al Cu Al Al Cu Al Cu Cu Al Cu Al Cu", "substrate_atoms": 132, "positions_from_the_learned_potential_A": [[-1.68, -8.69, 6.83], [-0.0, -7.73, 7.03], [0.0, -7.72, 9.0], [-1.67, -8.69, 9.88], [-1.67, -6.76, 11.3], [0.0, -7.72, 12.56], [-1.67, -8.69, 13.95], [-1.66, -6.78, 15.31], [-0.02, -7.75, 16.6], [-1.69, -8.75, 18.04], [-1.83, -6.89, 18.72], [6.69, -11.59, 6.83], [-1.68, -4.83, 7.03], [-1.67, -4.83, 9.0], [-3.34, -5.79, 9.88], [6.69, -9.65, 11.3], [-1.67, -4.83, 12.56], [-3.34, -5.79, 13.93], [6.69, -9.65, 15.29], [-1.68, -4.84, 16.57], [6.66, -11.6, 17.95], [6.79, -9.69, 18.79], [3.34, -11.59, 6.83], [5.01, -10.62, 7.03], [5.02, -10.62, 9.0], [3.35, -11.58, 9.88], [3.34, -9.65, 11.3], [5.02, -10.62, 12.56], [3.33, -11.58, 13.96], [3.33, -9.64, 15.34], [5.04, -10.63, 16.57], [3.34, -11.59, 18.12], [3.5, -9.67, 18.86], [1.67, -8.69, 6.83], [3.34, -7.73, 7.03], [3.35, -7.72, 9.0], [1.67, -8.69, 9.88], [1.67, -6.76, 11.3], [3.34, -7.72, 12.56], [1.68, -8.69, 13.97], [1.68, -6.75, 15.37], [3.36, -7.73, 16.63], [1.68, -8.68, 18.24], [1.54, -6.7, 18.88], [-0.0, -5.79, 6.83], [1.67, -4.83, 7.03], [1.67, -4.83, 9.0], [0.0, -5.79, 9.88], [0.0, -3.86, 11.3], [1.67, -4.83, 12.56], [0.01, -5.8, 13.96], [0.02, -3.86, 15.33], [1.66, -4.79, 16.63], [-0.1, -5.76, 18.15], [-0.06, -3.78, 18.91], [8.36, -8.69, 6.83], [-0.0, -1.93, 7.03], [0.0, -1.93, 9.0], [-1.67, -2.9, 9.88], [8.36, -6.76, 11.3], [0.0, -1.93, 12.56], [-1.67, -2.89, 13.94], [8.37, -6.74, 15.32], [-0.01, -1.93, 16.62], [-1.66, -2.87, 18.04], [8.4, -6.78, 18.97], [5.01, -8.69, 6.83], [6.69, -7.73, 7.03], [6.69, -7.72, 9.0], [5.02, -8.69, 9.88], [5.02, -6.76, 11.3], [6.69, -7.72, 12.56], [5.01, -8.68, 13.95], [5.01, -6.74, 15.36], [6.71, -7.73, 16.6], [5.08, -8.69, 18.0], [5.17, -6.85, 18.9], [3.34, -5.79, 6.83], [5.01, -4.83, 7.03], [5.02, -4.83, 9.0], [3.35, -5.79, 9.88], [3.34, -3.86, 11.3], [5.02, -4.83, 12.56], [3.35, -5.79, 13.98], [3.35, -3.88, 15.37], [5.03, -4.81, 16.69], [3.36, -5.77, 18.37], [3.31, -3.69, 18.99], [1.67, -2.9, 6.83], [3.34, -1.93, 7.03], [-1.67, -10.62, 9.0], [1.67, -2.9, 9.88], [1.67, -0.97, 11.3], [-1.67, -10.62, 12.56], [1.68, -2.9, 13.96], [1.67, -0.98, 15.31], [-1.68, -10.61, 16.61], [1.63, -2.88, 18.14], [-3.31, -9.67, 18.94], [10.03, -5.79, 6.83], [-3.35, -7.73, 7.03], [-3.34, -7.72, 9.0], [-5.02, -8.69, 9.88], [5.02, -12.55, 11.3], [-3.34, -7.72, 12.56], [10.02, -5.79, 13.95], [5.0, -12.56, 15.3], [-3.38, -7.74, 16.57], [-5.0, -8.67, 18.21], [5.02, -12.47, 18.93], [6.69, -5.79, 6.83], [8.36, -4.83, 7.03], [3.35, -13.51, 9.0], [6.69, -5.79, 9.88], [6.69, -3.86, 11.3], [3.34, -13.52, 12.56], [6.68, -5.78, 13.97], [6.68, -3.86, 15.37], [3.33, -13.51, 16.67], [6.74, -5.79, 18.15], [6.69, -3.86, 19.03], [5.01, -2.9, 6.83], [1.67, -10.62, 7.03], [1.67, -10.62, 9.0], [0.0, -11.58, 9.88], [0.0, -9.65, 11.3], [1.67, -10.62, 12.56], [5.02, -2.9, 13.97], [0.01, -9.66, 15.35], [1.68, -10.64, 16.68], [0.01, -11.58, 18.18], [-0.06, -9.69, 18.96], [0.88, -10.53, 33.49], [6.61, -4.47, 33.01], [5.27, -6.78, 32.73], [3.96, -9.06, 32.38], [2.95, -6.95, 31.76], [1.67, -9.17, 31.64], [4.16, -4.85, 31.85], [0.31, -11.52, 31.32], [-0.66, -9.33, 30.89], [2.99, -3.01, 30.49], [1.73, -5.2, 30.27], [2.4, -7.89, 29.59], [1.09, -10.17, 29.3], [4.73, -3.85, 28.99], [-1.25, -10.35, 28.33], [2.45, -3.94, 28.18], [-0.05, -8.27, 28.23], [1.15, -6.2, 28.14], [3.5, -5.98, 27.42], [2.17, -8.29, 27.1], [0.86, -10.54, 26.85], [3.21, -2.63, 26.15], [5.25, -6.82, 25.9], [3.9, -9.15, 25.56], [2.94, -6.99, 24.98], [1.61, -9.3, 24.81], [4.15, -4.88, 24.77], [0.35, -11.5, 24.65], [-0.66, -9.35, 23.94], [3.04, -2.94, 23.67], [1.81, -5.31, 23.51], [2.34, -8.03, 22.83], [1.01, -10.16, 22.31], [4.79, -3.72, 22.09], [-1.3, -10.34, 21.28], [2.53, -3.87, 21.42], [-0.32, -8.17, 21.24], [1.3, -6.31, 21.45], [3.45, -5.88, 20.54], [1.95, -8.53, 20.42], [4.23, -12.46, 33.49], [-0.08, -0.61, 33.01], [-1.42, -2.92, 32.73], [-2.73, -5.19, 32.38], [6.29, -8.88, 31.76], [5.01, -11.1, 31.64], [7.5, -6.78, 31.85], [3.65, -13.45, 31.32], [2.69, -11.26, 30.89], [6.33, -4.94, 30.49], [5.07, -7.13, 30.27], [5.74, -9.82, 29.59], [4.43, -12.1, 29.3], [8.08, -5.78, 28.99], [2.09, -12.28, 28.33], [5.8, -5.87, 28.18], [3.3, -10.2, 28.23], [4.49, -8.13, 28.14], [6.85, -7.91, 27.42], [5.52, -10.22, 27.1], [4.21, -12.47, 26.85], [6.56, -4.56, 26.15], [-1.44, -2.96, 25.9], [-2.78, -5.27, 25.58], [6.26, -8.89, 25.0], [4.92, -11.23, 24.87], [7.47, -6.82, 24.77], [3.65, -13.43, 24.65], [2.69, -11.32, 23.86], [6.35, -4.93, 23.66], [5.01, -7.18, 23.45], [5.66, -10.02, 22.95], [4.55, -12.23, 22.09], [8.19, -5.68, 22.09], [2.06, -12.36, 21.52], [5.77, -5.84, 21.31], [3.25, -10.29, 21.41], [4.35, -8.06, 21.27], [6.74, -8.01, 21.28], [5.48, -10.27, 20.67], [-2.46, -8.6, 33.49], [3.27, -2.54, 33.01], [1.93, -4.85, 32.73], [0.62, -7.13, 32.38], [-0.4, -5.02, 31.76], [-1.68, -7.24, 31.64], [0.81, -2.92, 31.85], [-3.04, -9.58, 31.32], [-4.0, -7.4, 30.89], [-0.36, -1.08, 30.49], [-1.62, -3.27, 30.27], [-0.94, -5.96, 29.59], [-2.26, -8.24, 29.3], [1.39, -1.92, 28.99], [-4.6, -8.42, 28.33], [-0.89, -2.01, 28.18], [-3.39, -6.33, 28.23], [-2.19, -4.27, 28.14], [0.16, -4.05, 27.42], [-1.17, -6.35, 27.1], [-2.48, -8.61, 26.85], [-0.13, -0.7, 26.15], [1.9, -4.89, 25.9], [0.56, -7.22, 25.57], [-0.41, -5.05, 24.93], [-1.75, -7.34, 24.85], [0.78, -2.98, 24.7], [-3.05, -9.57, 24.65], [-4.05, -7.39, 23.94], [-0.34, -1.04, 23.69], [-1.73, -3.29, 23.49], [-1.06, -6.15, 22.82], [-2.37, -8.33, 22.52], [1.43, -1.73, 22.05], [-4.65, -8.51, 20.83], [-0.91, -1.97, 21.3], [-3.14, -6.51, 21.08], [-2.2, -4.27, 21.33], [0.2, -4.07, 21.72], [-0.68, -5.82, 20.32]], "relaxed_positions_A": [[-1.68, -8.69, 6.83], [-0.0, -7.73, 7.03], [0.0, -7.72, 9.0], [-1.67, -8.69, 9.88], [-1.67, -6.76, 11.3], [0.0, -7.72, 12.56], [-1.67, -8.69, 13.94], [-1.67, -6.77, 15.3], [-0.02, -7.74, 16.6], [-1.71, -8.75, 18.04], [-1.85, -6.89, 18.72], [6.69, -11.59, 6.83], [-1.68, -4.83, 7.03], [-1.67, -4.83, 9.0], [-3.34, -5.79, 9.88], [6.69, -9.65, 11.3], [-1.67, -4.83, 12.56], [-3.35, -5.8, 13.92], [6.69, -9.65, 15.29], [-1.68, -4.84, 16.57], [6.66, -11.6, 17.94], [6.77, -9.68, 18.79], [3.34, -11.59, 6.83], [5.01, -10.62, 7.03], [5.02, -10.62, 9.0], [3.35, -11.58, 9.88], [3.34, -9.65, 11.3], [5.02, -10.62, 12.56], [3.33, -11.58, 13.95], [3.33, -9.64, 15.34], [5.03, -10.63, 16.55], [3.35, -11.59, 18.1], [3.48, -9.68, 18.86], [1.67, -8.69, 6.83], [3.34, -7.73, 7.03], [3.35, -7.72, 9.0], [1.67, -8.69, 9.88], [1.67, -6.76, 11.3], [3.34, -7.72, 12.56], [1.67, -8.69, 13.96], [1.68, -6.75, 15.36], [3.36, -7.73, 16.62], [1.68, -8.68, 18.25], [1.56, -6.7, 18.88], [-0.0, -5.79, 6.83], [1.67, -4.83, 7.03], [1.67, -4.83, 9.0], [0.0, -5.79, 9.88], [0.0, -3.86, 11.3], [1.67, -4.83, 12.56], [0.01, -5.8, 13.95], [0.02, -3.87, 15.32], [1.66, -4.79, 16.63], [-0.09, -5.78, 18.16], [-0.08, -3.77, 18.9], [8.36, -8.69, 6.83], [-0.0, -1.93, 7.03], [0.0, -1.93, 9.0], [-1.67, -2.9, 9.88], [8.36, -6.76, 11.3], [0.0, -1.93, 12.56], [-1.67, -2.89, 13.93], [8.36, -6.75, 15.31], [-0.02, -1.92, 16.6], [-1.67, -2.88, 18.02], [8.41, -6.78, 18.95], [5.01, -8.69, 6.83], [6.69, -7.73, 7.03], [6.69, -7.72, 9.0], [5.02, -8.69, 9.88], [5.02, -6.76, 11.3], [6.69, -7.72, 12.56], [5.01, -8.68, 13.94], [5.0, -6.74, 15.35], [6.7, -7.72, 16.59], [5.07, -8.69, 18.02], [5.17, -6.83, 18.91], [3.34, -5.79, 6.83], [5.01, -4.83, 7.03], [5.02, -4.83, 9.0], [3.35, -5.79, 9.88], [3.34, -3.86, 11.3], [5.02, -4.83, 12.56], [3.34, -5.79, 13.97], [3.34, -3.87, 15.36], [5.03, -4.8, 16.68], [3.37, -5.77, 18.38], [3.3, -3.7, 19.02], [1.67, -2.9, 6.83], [3.34, -1.93, 7.03], [-1.67, -10.62, 9.0], [1.67, -2.9, 9.88], [1.67, -0.97, 11.3], [-1.67, -10.62, 12.56], [1.67, -2.9, 13.95], [1.66, -0.98, 15.3], [-1.68, -10.61, 16.61], [1.62, -2.87, 18.15], [-3.37, -9.64, 18.95], [10.03, -5.79, 6.83], [-3.35, -7.73, 7.03], [-3.34, -7.72, 9.0], [-5.02, -8.69, 9.88], [5.02, -12.55, 11.3], [-3.34, -7.72, 12.56], [10.02, -5.79, 13.94], [5.0, -12.55, 15.29], [-3.39, -7.74, 16.55], [-5.02, -8.67, 18.1], [5.04, -12.5, 18.92], [6.69, -5.79, 6.83], [8.36, -4.83, 7.03], [3.35, -13.51, 9.0], [6.69, -5.79, 9.88], [6.69, -3.86, 11.3], [3.34, -13.52, 12.56], [6.68, -5.78, 13.96], [6.67, -3.86, 15.36], [3.33, -13.51, 16.65], [6.74, -5.79, 18.15], [6.71, -3.86, 19.03], [5.01, -2.9, 6.83], [1.67, -10.62, 7.03], [1.67, -10.62, 9.0], [0.0, -11.58, 9.88], [0.0, -9.65, 11.3], [1.67, -10.62, 12.56], [5.02, -2.9, 13.97], [-0.0, -9.66, 15.35], [1.67, -10.63, 16.67], [-0.0, -11.58, 18.19], [-0.07, -9.68, 18.97], [0.91, -10.53, 33.6], [6.64, -4.47, 33.12], [5.3, -6.78, 32.84], [3.99, -9.06, 32.49], [2.98, -6.95, 31.87], [1.69, -9.17, 31.75], [4.19, -4.85, 31.96], [0.34, -11.52, 31.43], [-0.63, -9.33, 31.0], [3.02, -3.01, 30.6], [1.75, -5.2, 30.38], [2.43, -7.89, 29.7], [1.12, -10.17, 29.41], [4.76, -3.85, 29.1], [-1.22, -10.35, 28.44], [2.48, -3.94, 28.29], [-0.02, -8.27, 28.34], [1.18, -6.2, 28.24], [3.53, -5.98, 27.53], [2.2, -8.29, 27.21], [0.89, -10.55, 26.96], [3.24, -2.63, 26.26], [5.28, -6.82, 26.01], [3.93, -9.15, 25.66], [2.95, -7.0, 25.05], [1.64, -9.31, 24.9], [4.17, -4.88, 24.84], [0.37, -11.49, 24.78], [-0.63, -9.35, 24.0], [3.06, -2.9, 23.74], [1.8, -5.3, 23.57], [2.35, -8.02, 22.88], [1.05, -10.18, 22.4], [4.82, -3.76, 22.23], [-1.23, -10.38, 21.36], [2.58, -3.9, 21.5], [-0.29, -8.19, 21.28], [1.29, -6.3, 21.5], [3.44, -5.9, 20.58], [1.99, -8.48, 20.44], [4.26, -12.47, 33.6], [-0.05, -0.61, 33.12], [-1.39, -2.92, 32.84], [-2.7, -5.2, 32.49], [6.32, -8.88, 31.87], [5.04, -11.1, 31.75], [7.53, -6.78, 31.96], [3.68, -13.45, 31.43], [2.72, -11.26, 31.0], [6.36, -4.94, 30.6], [5.1, -7.13, 30.38], [5.77, -9.82, 29.7], [4.46, -12.1, 29.41], [8.11, -5.78, 29.1], [2.12, -12.28, 28.44], [5.83, -5.87, 28.29], [3.33, -10.2, 28.34], [4.52, -8.13, 28.24], [6.88, -7.91, 27.53], [5.55, -10.22, 27.21], [4.23, -12.48, 26.96], [6.59, -4.56, 26.26], [-1.41, -2.96, 26.01], [-2.77, -5.3, 25.67], [6.29, -8.91, 25.04], [4.94, -11.22, 24.94], [7.51, -6.83, 24.82], [3.69, -13.45, 24.79], [2.72, -11.36, 23.89], [6.39, -4.92, 23.74], [5.02, -7.2, 23.53], [5.66, -10.0, 22.98], [4.56, -12.22, 22.09], [8.21, -5.66, 22.16], [2.05, -12.37, 21.5], [5.75, -5.87, 21.43], [3.25, -10.3, 21.42], [4.38, -8.08, 21.35], [6.78, -8.01, 21.31], [5.5, -10.28, 20.67], [-2.43, -8.6, 33.6], [3.3, -2.54, 33.12], [1.96, -4.85, 32.84], [0.64, -7.13, 32.49], [-0.37, -5.02, 31.87], [-1.65, -7.24, 31.75], [0.84, -2.92, 31.96], [-3.01, -9.59, 31.43], [-3.97, -7.4, 31.0], [-0.33, -1.08, 30.6], [-1.59, -3.27, 30.38], [-0.91, -5.96, 29.7], [-2.23, -8.24, 29.41], [1.42, -1.92, 29.1], [-4.57, -8.42, 28.44], [-0.86, -2.01, 28.29], [-3.36, -6.34, 28.34], [-2.17, -4.27, 28.24], [0.19, -4.05, 27.53], [-1.14, -6.36, 27.21], [-2.45, -8.61, 26.96], [-0.1, -0.7, 26.26], [1.93, -4.89, 26.01], [0.58, -7.25, 25.66], [-0.4, -5.07, 25.0], [-1.73, -7.34, 24.92], [0.81, -2.98, 24.78], [-3.01, -9.55, 24.76], [-4.04, -7.37, 23.94], [-0.28, -1.02, 23.7], [-1.67, -3.29, 23.52], [-1.0, -6.13, 22.85], [-2.33, -8.35, 22.59], [1.47, -1.74, 22.03], [-4.58, -8.5, 20.96], [-0.89, -1.93, 21.3], [-3.11, -6.53, 21.1], [-2.2, -4.3, 21.4], [0.23, -4.04, 21.63], [-0.66, -5.83, 20.31]], "largest_force_eV_per_A": 0.04}, "notes_on_the_results": {"warnings": ["Zr₃Al₃C₅ has few states at its Fermi level, which its faces, strain or doping can therefore move, and it's calculated without spin–orbit coupling."]}, "run_times": ["structure search with the learned potential PET-MAD and D3 (252 atoms): 912 s on 16 vCPUs (AMD EPYC).", "r²SCAN+rVV10 relaxation of a slab in our DFT code, 7 runs (120 to 252 atoms): 110 to 859 s each on 16 vCPUs (AMD EPYC, Intel Xeon).", "r²SCAN+rVV10 single point of a slab in our DFT code, 3 runs (252 atoms): 555 to 703 s each on 60 vCPUs (Intel Xeon).", "r²SCAN+rVV10 single point of a slab in our DFT code, 4 runs (120 to 132 atoms): 230 to 468 s each on 16 vCPUs (AMD EPYC)."]}